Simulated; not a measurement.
{"formula": "CuSiF6·4H2O", "space_group": "P2_1/c", "property": "relaxed structure and formation energy", "method": {"name": "r²SCAN+rVV10", "program": "dft", "known_error": "On molecular and organic crystals with hydrogen in our tests, none with a Hubbard U, it put 14 formation energies 0.1 eV per atom below their measured enthalpies, and made volumes 5% too small, on average. Its competing phases and elements may have used any of our builds. Put on one zero, their energies agreed within 0.13 meV per atom in nine of ten, but about one magnetic run in fifty ended in another state."}, "notes": ["A learned potential took the relaxation's first steps, and DFT finished it. No distortion of lower symmetry was looked for, except any that an order of spins or orbitals brings, so the crystal may be unstable against one.", "The hull is built from a list of measured and predicted phases of these elements, in the same method. Most of those were relaxed by a learned potential and then loosely by DFT, which in a few left the potential's cell as it was.", "In our tests the cohesive energies of 22 transition metals missed by 0.4 eV per atom on average, and a compound carries its elements' errors in proportion.", "The formation energy leaves out zero-point energy, which matters with so much hydrogen.", "A label such as H1 counts that element's sites, in the structure's order.", "Without a U, the gap in r²SCAN+rVV10 of a compound with moments on an open d shell can be several times too narrow.", "r²SCAN+rVV10 can choose the wrong magnetic order, or give one to a crystal that really has none."], "caution": "Some of these results are doubtful; see the notes after them.", "structure": {"cell": {"a": 5.157, "b": 9.436, "c": 7.16, "beta": 105.68}, "sites": [["Cu", "2a", 0, 0, 0], ["H", "4e", 0.219, 0.1432, 0.7854], ["H", "4e", 0.2168, 0.2329, 0.9666], ["H", "4e", 0.2433, 0.7227, 0.4554], ["H", "4e", 0.2457, 0.6224, 0.2827], ["Si", "2d", 0.5, 0, 0.5], ["O", "4e", 0.1104, 0.1644, 0.8749], ["O", "4e", 0.2577, 0.6233, 0.4213], ["F", "4e", 0.2462, 0.6028, 0.0374], ["F", "4e", 0.2971, 0.0614, 0.2929], ["F", "4e", 0.4025, 0.1369, 0.6223]], "relaxed_in": "r²SCAN+rVV10", "before_relaxation": {"source": "a measured one, of the deuterated compound, from the Crystallography Open Database", "space_group": "P2_1/c", "cell": {"a": 5.33, "b": 9.6, "c": 7.18, "beta": 105.16}, "sites": [["Cu", "2a", 0, 0, 0], ["H", "4e", 0.2204, 0.1406, 0.7847], ["H", "4e", 0.2198, 0.2301, 0.9602], ["H", "4e", 0.2427, 0.7232, 0.4563], ["H", "4e", 0.25, 0.6226, 0.2908], ["Si", "2d", 0.5, 0, 0.5], ["O", "4e", 0.126, 0.1582, 0.8797], ["O", "4e", 0.2393, 0.6269, 0.421], ["F", "4e", 0.2689, 0.605, 0.0471], ["F", "4e", 0.2981, 0.0471, 0.2921], ["F", "4e", 0.3893, 0.1334, 0.611]]}}, "values": {"formation_energy_eV_per_atom": -1.838, "energy_above_hull_meV_per_atom": 0, "cohesive_energy_eV_per_atom": 4.06, "band_gap_eV": 1.98, "gap_is_direct": false, "least_direct_gap_eV": 1.99, "density_g_per_cm3": 2.75, "volume_Å3_per_atom": 8.39, "magnetic_order": "ferromagnetic", "kind_of_order_is_decided_in_this_method": false, "net_moment_μB_per_formula_unit": 1.0, "dimensions_of_bonding": 1, "is_polar": false, "nearest_neighbours_Å": {"H–O": 0.98, "Si–F": 1.67, "H–F": 1.69, "Cu–O": 1.95}, "neighbours": {"Cu": "4 O (2 at 1.95 and 2 at 1.96 Å) and 2 F at 2.31 Å [CuO₄F₂ octahedron, uneven bonds, angles 86 to 94°]", "H1 and H3": "1 O at 0.98 Å, facing 1 F at 1.69 to 1.75 Å (O–H···F 170 to 174°)", "H2 and H4": "1 O at 0.98 Å, facing 1 F at 1.76 to 1.77 Å (O–H···F 173 to 177°)", "Si": "6 F (2 at 1.67 and 4 at 1.71 Å) [SiF₆ octahedron]", "O1 and O2": "2 H at 0.98 Å (105 to 106° apart) and 1 Cu at 1.95 to 1.96 Å", "F1": "1 Si at 1.71 Å", "F2": "1 Si at 1.67 Å and 1 Cu at 2.31 Å (Si–F–Cu 145°)", "F3": "1 H at 1.69 Å (bonded to another atom) and 1 Si at 1.71 Å"}, "shortest_distances_of_other_pairs_Å": {"Cu–Si": 3.8}, "lowest_mixture_of_other_formulas": [{"formula": "CuSiF6·6H2O", "space_group": "P-1", "share_of_atoms": 0.867, "formation_energy_eV_per_atom": -1.657, "structure_is_from": "the Materials Project"}, {"formula": "CuSiF6", "space_group": "P-1", "share_of_atoms": 0.133, "formation_energy_eV_per_atom": -2.837, "structure_is_by_analogy": true}], "energy_above_that_mixture_meV_per_atom": -24}, "measured": ["Measured at 296 K: a = 5.330 Å, b = 9.600 Å, c = 7.180 Å and β = 105.16° (Chevrier and Goukassov, Acta Crystallographica C, 1996; COD 2005340). That crystal had deuterium in place of hydrogen. The relaxed volume is 5.4% smaller. In the measured cell, the relaxed fractional coordinates put every atom within 0.14 Å of its measured place.", "Measured: density 2.56 g/cm³.", "Measured: density 2.56 g/cm³ (monoclinic, 298 K).", "Measured: density 2.535 g/cm³ (monoclinic).", "Measured: volume 8.87 Å³/atom (296 K, diffraction)."], "notes_on_the_results": {"notes": ["The lowest orders that were compared lie within 1 meV per magnetic atom of each other, so in this method the crystal would order only below about 10 K, if at all, unless other pairs of spins couple more strongly.", "Its volume ends 5% smaller than in the measured structure from which it began. The calculation leaves out thermal and zero-point expansion.", "Through its 4 O and 2 F, Cu shares corners with 2 Si. Through its 6 F, Si shares corners with 2 Cu.", "The strongest bonds, judged by their lengths, form chains, and the shortest contact between those is H–F at 1.69 Å. Between atoms other than H it is O–F at 2.66 Å.", "The formation energy is relative to fcc Cu, H₂ molecules, diamond Si, O₂ molecules and F₂ molecules.", "Another structure of this formula, one from the Materials Project in space group P2_1/c too but with its atoms arranged differently, lies 18 meV per atom above the crystal.", "The magnetic order is undecided, since the lowest states are too close to rank with confidence.", "The band gap is indirect, from Γ to the zone-boundary point k = (0.5, 0.5, −0.5). Both edges of the gap belong to the minority spin. The least direct gap within one spin lies at Γ. Here k is in the reciprocal axes of the conventional cell."]}, "run_times": {"relaxation_and_ground_state": ["The learned potential PET-MAD, first guess at the structure, which DFT may not use (40 atoms): 17 s on 4 vCPUs (AMD EPYC).", "r²SCAN+rVV10 single point, 12 runs (spin-polarised): from 6 s (40 atoms, 24 k-points, light settings) to 13 s (80 atoms, 12 k-points, light settings) on 16 vCPUs (AMD EPYC), summing to 1.8 min.", "r²SCAN+rVV10 single point (40 atoms, 20 k-points, light settings): 16 s on 4 vCPUs (Intel Xeon).", "r²SCAN+rVV10 relaxation, 5 runs (spin-polarised): from 22 s (40 atoms, 120 k-points, 2 steps) to 98 s (80 atoms, 60 k-points, 2 steps) on 16 vCPUs (AMD EPYC), summing to 3.5 min.", "r²SCAN+rVV10 single point with band energies, 2 runs (40 atoms, 120 k-points, spin-polarised): 30 s (bands at 32 k-points) and 32 s (bands at 77 k-points) on 16 vCPUs (AMD EPYC).", "Together these used 1.7 vCPU-hours."]}}